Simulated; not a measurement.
{"property": "hyperfine couplings of a paramagnetic defect, as ESR and ENDOR would see them", "host": "4H-SiC", "formula": "SiC", "defect": "Co on a site of Si", "symbol": "Co_Si", "charge": -2, "spin_S": "3/2", "lies_on": "the hexagonal site of Si", "method": "Every coupling is calculated by DFT, and not measured, in the plane-wave PAW program VASP 6.6.1 (a patched build), with the tensors as in Szász, Hornos, Marsman and Gali (Phys. Rev. B 88, 075202). Each is under its method's name: the screened hybrid HSE06; DD-PBE0, an unscreened hybrid with a share of 1/ε∞ = 0.151 of exact exchange (with ε∞ from r²SCAN in our DFT code); the meta-GGA r²SCAN; or the GGA PBEsol. With less exact exchange a trapped carrier tends to spread further. The cell has 160 sites, on r²SCAN's lattice from our DFT code, with the Γ point alone, a cutoff of 400 eV and the PAW files C, Co_pv and Si_GW. The starting structure and the spin came from an earlier search over sites, shapes and spins, in r²SCAN and HSE06 in our DFT code. HSE06 relaxed it at that spin, aiming at forces under 0.05 eV/Å. Each method was then made self-consistent at that one structure and spin, from HSE06's orbitals. To show the one k-point's error, which is probably smaller in the hybrids, PBEsol was also run on a 2×2×2 Monkhorst–Pack mesh. The contact term includes VASP's perturbative term for the core's polarisation at C and Co, which VASP finds with a GGA's potential in every method. It leaves out the frozen core's polarisation at Si. No zero-field splitting is given, since this method can't give one for spins on heavier atoms or on separate anions. The calculation is scalar-relativistic, with no spin–orbit coupling, and so has no g shift and no orbital term. It has no vibrations either. Nuclear spins, moments and abundances are from EasySpin's table, after Stone (IAEA INDC(NDS)-0658 and 0650).", "lab_check": "For transition-metal guests' own nuclei, the method missed its check against 28 measured couplings: HSE06's median error in a coupling's size was 39%, with 8 within 30%. DD-PBE0's was 39%, r²SCAN's 51% and PBEsol's 48%. Even the 16 d³ and d⁵ ions of V to Fe, which have little orbital moment, were all too small in size in HSE06, by 30 to 57%. The 5 d⁷ and d⁸ ions of Co, Ni and Cu, whose orbital term is left out, were all too large, by 15 to 216%. For nuclei other than transition-metal guests' own, the method passed its check against 73 measured couplings of 45 centres: HSE06's median error in a coupling's size was 7%, with 65 within 30%. DD-PBE0's was 7%, r²SCAN's 10% and PBEsol's 19%. HSE06's median error in 16 measured quadrupole couplings' sizes was 8%, and 58 of 71 centres had the point group of their source's model. Signs weren't checked, and many of the measured values were read from abstracts or from others' tables. Another 8 measured centres have no finished calculation.", "known_error": "In tests in HSE06 on a few centres, the largest coupling of the atom with the most spin changed by up to 7% in a cell twice as large (5 centres, in SiC, AlN, Si₃N₄ and HfO₂), by up to 3% with a higher cutoff and finer grids (9 centres), and by under 1% when relaxed further (10). In the first two of those tests, weaker couplings changed by up to 11% and 6%. All of those were at the Γ point. For five more centres in smaller cells of InGaZnO₄, In₂O₃ and ZnO, three of them at a mean-value point, the higher cutoff and finer grids changed none by over 4%. In narrower gaps the spin reaches further, and the errors are larger: for Se⁺ in Si, in PBEsol, 512 sites on a mesh changed the nearest Si's coupling by about 20%, and a weaker one by over a factor of two. Each PAW file was tested on a few small radicals or free ions, against all-electron X2C in PySCF in the same functional, with the coupling's operator by our own code. Each isotope below has VASP's error in a for the worst test with s-like spin, and for the worst with pure p or d spin, whose a comes from polarisation alone, where there was such a test. Those errors are percentages of the all-electron HSE06 value, and a positive one lies on the side away from zero. With p or d spin, much of r²SCAN's and PBEsol's difference from HSE06 in a is this error in the core's treatment, so b and the atoms' spins compare the functionals more fairly. The field gradients weren't tested in that way. Quadrupole couplings of B, Zn, Ga, Ge and In may be somewhat off. Searching 47 defects again, with three times the random moves, found a state that was over 0.1 eV lower at 5 of their 154 stable charges (3%), all in oxides.", "definitions": "Couplings are for H = S·A·I, with the state's whole spin S, and include the sign of the isotope's magnetic moment. The isotropic part a is the contact term. The axial part b is half of the dipolar principal value of largest size, so an axial tensor has a + 2b along its axis and a − b across it. At g = 2, 28.0 MHz splits a line by 1 mT. Vzz is the electric field gradient's principal value of largest size, and η is |Vxx − Vyy|/|Vzz|. In the methods other than HSE06, b and Vzz are from the principal values whose axes lie nearest to HSE06's. An atom's spin is the net spin, in electrons, of all the space that is nearer to it than to any other atom, so a vacancy's is shared among its neighbours. The parts by angular momentum are those within its PAW sphere, which misses much of a diffuse orbital and can take in some of a neighbour's. Places are in Å from the defect's middle. They and the axes are in the Cartesian frame of the primitive cell below. A small v is a vacancy.", "notes": ["Spin lies in the d shell of Co. Except in high-spin d⁵ and octahedral d³, the missing orbital term can change its couplings by up to a factor of three, or even their sign."], "structure_in_HSE06": {"in_words": "One Co lies on a 4-fold site of Si, with 4 C at 2.02 to 2.03 Å.", "atoms_as_element_x_y_z_spin": ["Co 0.00 0.00 0.00 2.50", "C 0.00 1.90 -0.68 0.05", "C 1.65 -0.95 -0.68 0.05", "C -1.65 -0.95 -0.68 0.05", "C 0.00 0.00 2.03 0.04"]}, "spin_on_all_atoms_by_element": {"HSE06": {"C": 0.32, "Co": 2.5, "Si": 0.18}, "DD-PBE0": {"C": 0.42, "Co": 2.36, "Si": 0.22}, "r²SCAN": {"C": 0.49, "Co": 2.3, "Si": 0.21}, "PBEsol": {"C": 0.69, "Co": 2.02, "Si": 0.3}, "PBEsol on the mesh": {"C": 0.67, "Co": 2.03, "Si": 0.31}}, "isotopes": {"⁵⁹Co": {"I": "7/2", "γ/2π_MHz/T": 10.077, "Q_barn": 0.42, "natural_abundance_percent": 100.0, "tests_on_radicals": {"with pure d spin": {"all_electron_a_in_HSE06_MHz": -307, "VASP's_error_percent": {"HSE06": 6, "r²SCAN": 34, "PBEsol": 7}}}}, "²⁹Si": {"I": "1/2", "γ/2π_MHz/T": -8.465, "natural_abundance_percent": 4.6832, "tests_on_radicals": {"with s-like spin": {"all_electron_a_in_HSE06_MHz": -416, "VASP's_error_percent": {"HSE06": 1, "r²SCAN": -5, "PBEsol": 2}}, "with pure p spin": {"all_electron_a_in_HSE06_MHz": -145, "VASP's_error_percent": {"HSE06": 3, "r²SCAN": -15, "PBEsol": 8}}, "VASP's_error_in_b_in_HSE06_percent": -1}}, "¹³C": {"I": "1/2", "γ/2π_MHz/T": 10.708, "natural_abundance_percent": 1.07, "tests_on_radicals": {"with s-like spin": {"all_electron_a_in_HSE06_MHz": 288, "VASP's_error_percent": {"HSE06": 1, "r²SCAN": 9, "PBEsol": 5}}, "with pure p spin": {"all_electron_a_in_HSE06_MHz": 83.2, "VASP's_error_percent": {"HSE06": 5, "r²SCAN": 40, "PBEsol": 19}}, "VASP's_error_in_b_in_HSE06_percent": 3}}}, "about_the_shells": "No symmetry was imposed on the runs. The approximate point group has those of the crystal's operations that keep the nearby atoms within 0.07 Å (0.2 Å in a flexible network, if its bonds match), and the main spins and their couplings within 15%, in HSE06 or on a mesh if one was run. Spins and tensors are averaged over it, since the supercell and its k-point often have less symmetry than the defect. Where they split like nuclei by more than that, the group found is too low. A shell is the nuclei of one element that lie about as far from the defect's middle and whose principal values match within about 5% of the largest, by symmetry or by chance. Its values are their mean, and its place, neighbours and axis are those of one of them. Only the defect's own atoms, those with the most spin and the most strongly coupled are given, and none that lies nearly as close to the defect's image in the next cell. The values are for one frozen structure, whose spin can be gathered on fewer atoms than ESR finds. A real centre that hops or tunnels between like distortions shows their average, and one on another of the host's sites may differ.", "approximate_point_group": "C3v", "shells": [{"nucleus": "⁵⁹Co", "count": 1, "role": "the defect's own and the one with the most spin in HSE06", "place_Å": "0.00 0.00 0.00", "neighbours": "4 C at 2.02 to 2.03 Å", "spin_on_each_atom": {"HSE06": 2.496, "DD-PBE0": 2.359, "r²SCAN": 2.296, "PBEsol": 2.018, "PBEsol on the mesh": 2.028}, "spin_in_its_sphere_in_HSE06": {"s": 0.014, "p": 0.105, "d": 2.281}, "isotropic_a_MHz": {"HSE06": -83.8, "DD-PBE0": -77.1, "r²SCAN": -60.4, "PBEsol": -57.1, "PBEsol on the mesh": -57.2}, "core's_part_of_a_in_HSE06_MHz": -197, "axial_b_MHz": {"HSE06": -1.59, "DD-PBE0": -1.55, "r²SCAN": -1.72, "PBEsol": -0.93, "PBEsol on the mesh": -2.4}, "principal_values_in_HSE06_MHz": [-87.0, -82.2, -82.2], "axis_of_b_in_HSE06": "0.00 0.00 1.00", "quadrupole_coupling_eQVzz/h_MHz": {"PBEsol": 2.36, "PBEsol on the mesh": 0.03}}, {"nucleus": "²⁹Si", "count": 3, "place_Å": "-1.52 -0.88 2.52", "from_the_nearest_atom_with_the_most_spin_Å": 3.07, "neighbours": "4 C at 1.82 to 1.91 Å", "spin_on_each_atom": {"HSE06": 0.011, "DD-PBE0": 0.013, "r²SCAN": 0.012, "PBEsol": 0.015, "PBEsol on the mesh": 0.015}, "spin_in_its_sphere_in_HSE06": {"s": 0.001, "p": 0.003, "d": 0.002}, "isotropic_a_MHz": {"HSE06": -3.73, "DD-PBE0": -4.16, "r²SCAN": -4.47, "PBEsol": -5.28, "PBEsol on the mesh": -5.12}, "axial_b_MHz": {"HSE06": -0.53, "DD-PBE0": -0.51, "r²SCAN": -0.51, "PBEsol": -0.5, "PBEsol on the mesh": -0.51}, "principal_values_in_HSE06_MHz": [-4.79, -3.46, -2.95], "axis_of_b_in_HSE06": "-0.60 -0.35 0.72"}, {"nucleus": "¹³C", "count": 1, "place_Å": "0.00 0.00 2.03", "from_the_nearest_atom_with_the_most_spin_Å": 2.03, "neighbours": "3 Si at 1.82 Å and 1 Co at 2.03 Å", "spin_on_each_atom": {"HSE06": 0.038, "DD-PBE0": 0.054, "r²SCAN": 0.064, "PBEsol": 0.094, "PBEsol on the mesh": 0.097}, "spin_in_its_sphere_in_HSE06": {"p": 0.006}, "isotropic_a_MHz": {"HSE06": 0.61, "DD-PBE0": 1.66, "r²SCAN": 3.94, "PBEsol": 3.34, "PBEsol on the mesh": 3.37}, "core's_part_of_a_in_HSE06_MHz": -0.52, "axial_b_MHz": {"HSE06": 1.68, "DD-PBE0": 1.96, "r²SCAN": 2.26, "PBEsol": 2.64, "PBEsol on the mesh": 2.71}, "principal_values_in_HSE06_MHz": [3.98, -1.07, -1.07], "axis_of_b_in_HSE06": "0.00 0.00 1.00"}, {"nucleus": "²⁹Si", "count": 6, "place_Å": "-3.07 -0.02 -0.02", "from_the_nearest_atom_with_the_most_spin_Å": 3.07, "neighbours": "4 C at 1.82 to 1.91 Å", "spin_on_each_atom": {"HSE06": 0.014, "DD-PBE0": 0.017, "r²SCAN": 0.016, "PBEsol": 0.022, "PBEsol on the mesh": 0.023}, "spin_in_its_sphere_in_HSE06": {"s": 0.001, "d": 0.004}, "isotropic_a_MHz": {"HSE06": -2.84, "DD-PBE0": -3.06, "r²SCAN": -2.89, "PBEsol": -3.59, "PBEsol on the mesh": -4.27}, "axial_b_MHz": {"HSE06": -0.39, "DD-PBE0": -0.36, "r²SCAN": -0.35, "PBEsol": -0.32, "PBEsol on the mesh": -0.33}, "principal_values_in_HSE06_MHz": [-3.63, -2.63, -2.27], "axis_of_b_in_HSE06": "0.99 -0.10 -0.04"}, {"nucleus": "¹³C", "count": 3, "place_Å": "-1.65 -0.95 -0.68", "from_the_nearest_atom_with_the_most_spin_Å": 2.02, "neighbours": "3 Si at 1.82 to 1.83 Å and 1 Co at 2.02 Å", "spin_on_each_atom": {"HSE06": 0.052, "DD-PBE0": 0.071, "r²SCAN": 0.083, "PBEsol": 0.116, "PBEsol on the mesh": 0.11}, "spin_in_its_sphere_in_HSE06": {"p": 0.016}, "isotropic_a_MHz": {"HSE06": -0.52, "DD-PBE0": 0.21, "r²SCAN": 2.7, "PBEsol": 1.1, "PBEsol on the mesh": 1.67}, "core's_part_of_a_in_HSE06_MHz": -1.3, "axial_b_MHz": {"HSE06": 1.96, "DD-PBE0": 2.31, "r²SCAN": 2.66, "PBEsol": 3.13, "PBEsol on the mesh": 2.96}, "principal_values_in_HSE06_MHz": [3.4, -2.51, -2.43], "axis_of_b_in_HSE06": "0.83 0.48 0.30"}, {"nucleus": "²⁹Si", "count": 3, "place_Å": "-1.55 -0.89 -2.50", "from_the_nearest_atom_with_the_most_spin_Å": 3.07, "neighbours": "4 C at 1.83 to 1.90 Å", "spin_on_each_atom": {"HSE06": 0.014, "DD-PBE0": 0.017, "r²SCAN": 0.016, "PBEsol": 0.022, "PBEsol on the mesh": 0.021}, "spin_in_its_sphere_in_HSE06": {"s": 0.001, "p": 0.001, "d": 0.004}, "isotropic_a_MHz": {"HSE06": -2.49, "DD-PBE0": -2.62, "r²SCAN": -2.38, "PBEsol": -2.64, "PBEsol on the mesh": -2.77}, "axial_b_MHz": {"HSE06": -0.4, "DD-PBE0": -0.37, "r²SCAN": -0.35, "PBEsol": -0.34, "PBEsol on the mesh": -0.33}, "principal_values_in_HSE06_MHz": [-3.29, -2.24, -1.93], "axis_of_b_in_HSE06": "0.44 0.26 0.86"}, {"nucleus": "¹³C", "count": 9, "place_Å": "-4.65 -0.89 -0.63", "from_the_nearest_atom_with_the_most_spin_Å": 4.77, "neighbours": "4 Si at 1.87 to 1.90 Å", "spin_on_each_atom": {"HSE06": 0.008, "DD-PBE0": 0.01, "r²SCAN": 0.011, "PBEsol": 0.015, "PBEsol on the mesh": 0.014}, "spin_in_its_sphere_in_HSE06": {"s": 0.001, "p": 0.004}, "isotropic_a_MHz": {"HSE06": 2.34, "DD-PBE0": 2.75, "r²SCAN": 3.26, "PBEsol": 3.74, "PBEsol on the mesh": 4.27}, "core's_part_of_a_in_HSE06_MHz": -0.24, "axial_b_MHz": {"HSE06": 0.42, "DD-PBE0": 0.47, "r²SCAN": 0.52, "PBEsol": 0.62, "PBEsol on the mesh": 0.55}, "principal_values_in_HSE06_MHz": [3.18, 1.93, 1.91], "axis_of_b_in_HSE06": "0.96 0.23 0.18"}, {"nucleus": "¹³C", "count": 3, "place_Å": "0.00 1.79 4.43", "from_the_nearest_atom_with_the_most_spin_Å": 4.78, "neighbours": "4 Si at 1.87 to 1.91 Å", "spin_on_each_atom": {"HSE06": 0.004, "DD-PBE0": 0.004, "r²SCAN": 0.005, "PBEsol": 0.007, "PBEsol on the mesh": 0.008}, "spin_in_its_sphere_in_HSE06": {"s": 0.001, "p": 0.001}, "isotropic_a_MHz": {"HSE06": 1.46, "DD-PBE0": 1.72, "r²SCAN": 1.89, "PBEsol": 2.23, "PBEsol on the mesh": 1.92}, "core's_part_of_a_in_HSE06_MHz": -0.04, "axial_b_MHz": {"HSE06": 0.24, "DD-PBE0": 0.26, "r²SCAN": 0.28, "PBEsol": 0.34, "PBEsol on the mesh": 0.36}, "principal_values_in_HSE06_MHz": [1.94, 1.23, 1.22], "axis_of_b_in_HSE06": "0.00 0.35 0.94"}], "agreement_between_methods": {"about": "Each is against HSE06. The overlap is 1 − Σ|s − s′|/Σ(|s| + |s′|) over all atoms, and is 1 where their spins are the same. The counts and the mean are over the shells above that have a principal value of 5 MHz or more in HSE06, and the mean is of the changes' sizes, in the principal value whose axis lies nearest to that of HSE06's largest.", "DD-PBE0": {"overlap_of_the_atoms'_spins": 0.95, "shells_with_the_same_sign_of_a": "1 of 1", "mean_change_in_the_largest_principal_value_percent": 8}, "r²SCAN": {"overlap_of_the_atoms'_spins": 0.93, "shells_with_the_same_sign_of_a": "1 of 1", "mean_change_in_the_largest_principal_value_percent": 27}, "PBEsol": {"overlap_of_the_atoms'_spins": 0.84, "shells_with_the_same_sign_of_a": "1 of 1", "mean_change_in_the_largest_principal_value_percent": 32}}, "host_crystal": {"space_group": "P6_3mc", "primitive_cell_Å": ["3.0779 0.0000 0.0000", "-1.5390 2.6655 0.0000", "0.0000 0.0000 10.0772"], "supercell_matrix": [[0, 4, 0], [2, -1, -1], [-5, -2, 0]], "nearest_image_Å": 12.3}, "run_times": ["a rough start in PBEsol or PBEsol+U, an HSE06 relaxation, and the couplings in HSE06 and then in the three other methods, and in PBEsol on a mesh, in VASP (160 atoms): 3,935 s on 16 vCPUs (AMD EPYC)."]}